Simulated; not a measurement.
{"material": "AuCu₃ on 3C-SiC(001)", "family": "contacts to silicon carbide", "design": {"semiconductor": "3C-SiC", "face": "(001)", "contact": "AuCu3"}, "name": "AuCu₃ on 3C-SiC(001)", "semiconductor": "3C-SiC", "semiconductor_face": "(001)", "contact": "AuCu3", "contact_structure": "relaxed from COD 9013496", "contact_space_group": "Pm-3m", "spin": "none, so any magnetic order is left out", "terminating_element": null, "segregated_element": null, "method": "Periodic cells of alternating semiconductor and contact, each with two interfaces and its own orientation of the contact, which takes the strain. The learned potential PET-MAD chose each cell's endings and arrangement. Our DFT code then relaxed all but the semiconductor's middle in r²SCAN (PAW, 480 eV). A barrier joins r²SCAN's Fermi level to the bulk's HSE06 band edges through the electrostatic potential in that middle, with spin–orbit coupling in the valence edge. It and the interface energy are means of the cell's two interfaces. The interface energy is against the bulk semiconductor and the strained contact, whose strain energy is the learned potential's, at the chemical potentials given, which are in the middle of any range that is left free, and against the pure element for any added atoms. That with no reservoir has each cell at the potentials that favour it least, of those that the two crystals allow. A relaxation has settled once its forces are under 0.12 eV/Å and the next step promises under 0.03 eV, or once they are under 0.35 eV/Å and two steps have gained under 0.03 eV.", "check_against_measurements": {"summary": "This method failed its comparison with measurements on such contacts. Against 8 published barriers of cleanly laid or reacted contacts on bare 6H-SiC, it was 0.39 eV off (root mean square), and 0.18 eV too high on average. Seven more, on oxygen-covered 3C-SiC, were 0.71 eV too low. Over all 15, the difference between two contacts was 0.51 eV off, which is worse than the 0.41 eV of predicting none, and had the right sign in only 12 of 23 pairs that differ by 0.2 eV or more. Most compounds, and interface energies, are unchecked. The calculated gaps are 0.11 to 0.14 eV under the measured ones in Hara's thesis (Kyoto University). So these values are this method's, and aren't known to be a real contact's.", "properties": {}}, "notes": ["every interface is clean and at 0 K; the search lets the outer 3 to 4 Å of each crystal mix, which for a reactive metal can take up most or all of the contact, as that may be only 11 Å thick", "the search is short and can miss the lowest arrangement, and the barriers have no image lowering or band bending", "the k-mesh is shifted to leave out the zone's centre, so states at a band's very edge aren't sampled; a negative barrier means that the Fermi level lies in the band, and its size is rough", "VASP supplied the band edges' small steps from the k-mesh to the true extrema, and the spin–orbit shift"], "electron_barrier_eV": 0.61, "hole_barrier_eV": 1.61, "hse06_band_gap_eV": 2.22, "interface_energy_J_per_m2": 1.71, "interface_energy_with_no_reservoir_J_per_m2": 2.04, "values_are": "means over the cells", "cells_without_a_result": 0, "barrier_standard_error_eV": 0.19, "barrier_standard_error_is": "from the 0.27 eV by which such a contact's cells usually scatter", "chemical_potentials_against_the_elements_eV": {"Si": -0.36, "C": -0.36, "Au": -0.08, "Cu": -0.03}, "cells": [{"contact_face": "(100)", "contact_strains_percent": [4.3, 4.3], "area_angstrom2": 75.8, "formula": "C72Au25Cu65Si80", "electron_barrier_eV": 0.6, "hole_barrier_eV": 1.62, "interface_energy_J_per_m2": 1.71, "k_mesh": [4, 4, 1], "largest_force_eV_per_angstrom": 0.067, "relaxation_settled": true, "thickest_mixed_layer_angstrom": 0.0, "contact_atoms": 90, "contact_atoms_over_3.6_angstrom_from_the_semiconductors": 70, "structure_from_the_learned_potential": {"lattice_angstrom": [[6.157, 6.157, 0.0], [-6.157, 6.157, 0.0], [-3.854, 0.223, 37.877]], "species": ["Cu", "Cu", "Cu", "Cu", "Cu", "Cu", "Cu", "Cu", "Cu", "Cu", "Cu", "Cu", "Au", "Cu", "Au", "Au", "Cu", "Cu", "Au", "Au", "Si", "Si", "Si", "Si", "Si", "Si", "Si", "Si", "C", "C", "C", "C", "C", "C", "C", "C", "Si", "Si", "Si", "Si", "Si", "Si", "Si", "Si", "C", "C", "C", "C", "C", "C", "C", "C", "Si", "Si", "Si", "Si", "Si", "Si", "Si", "Si", "C", "C", "C", "C", "C", "C", "C", "C", "Si", "Si", "Si", "Si", "Si", "Si", "Si", "Si", "C", "C", "C", "C", "C", "C", "C", "C", "Si", "Si", "Si", "Si", "Si", "Si", "Si", "Si", "C", "C", "C", "C", "C", "C", "C", "C", "Si", "Si", "Si", "Si", "Si", "Si", "Si", "Si", "C", "C", "C", "C", "C", "C", "C", "C", "Si", "Si", "Si", "Si", "Si", "Si", "Si", "Si", "C", "C", "C", "C", "C", "C", "C", "C", "Si", "Si", "Si", "Si", "Si", "Si", "Si", "Si", "C", "C", "C", "C", "C", "C", "C", "C", "Si", "Si", "Si", "Si", "Si", "Si", "Si", "Si", "C", "C", "C", "C", "C", "C", "C", "C", "Si", "Si", "Si", "Si", "Si", "Si", "Si", "Si", "Au", "Au", "Cu", "Cu", "Au", "Au", "Cu", "Au", "Cu", "Cu", "Cu", "Cu", "Cu", "Cu", "Cu", "Cu", "Cu", "Cu", "Cu", "Cu", "Cu", "Au", "Cu", "Au", "Cu", "Au", "Cu", "Au", "Cu", "Au", "Cu", "Cu", "Cu", "Cu", "Cu", "Cu", "Cu", "Cu", "Cu", "Cu", "Cu", "Au", "Cu", "Au", "Cu", "Au", "Cu", "Au", "Cu", "Au", "Cu", "Cu", "Cu", "Cu", "Cu", "Cu", "Cu", "Cu", "Cu", "Cu", "Cu", "Au", "Cu", "Au", "Cu", "Au", "Cu", "Au", "Cu", "Au"], "cartesian_positions_angstrom": [[2.734, 8.523, -14.3], [-3.374, 8.536, -14.211], [-1.062, 3.56, -14.216], [1.516, 4.764, -14.201], [3.998, 5.901, -14.192], [0.218, 0.874, -14.167], [0.221, 7.091, -14.179], [-4.632, 4.761, -14.181], [-1.008, 9.745, -14.136], [-2.156, 5.899, -14.129], [0.84, 2.799, -12.687], [-1.597, 7.836, -12.58], [4.459, 7.84, -12.528], [2.117, 6.66, -12.511], [0.92, 8.948, -12.508], [-3.98, 6.761, -12.388], [-0.128, 11.351, -12.25], [-2.98, 4.272, -12.244], [-0.232, 5.128, -12.229], [3.247, 4.264, -12.215], [1.524, 4.622, -10.444], [1.539, 10.777, -10.421], [-1.406, 10.794, -10.346], [-1.682, 4.626, -10.334], [1.196, 7.705, -10.326], [1.209, 1.524, -10.312], [-1.225, 7.698, -10.308], [-1.181, 1.548, -10.245], [1.541, 6.135, -9.301], [1.537, 3.102, -9.3], [1.541, 9.245, -9.265], [-1.514, 9.256, -9.26], [-1.568, 6.156, -9.25], [-4.628, 6.14, -9.249], [-1.531, 3.1, -9.243], [4.617, 6.153, -9.243], [3.082, 3.09, -8.21], [3.07, 6.162, -8.194], [-0.006, 6.145, -8.18], [3.072, 9.235, -8.182], [-3.096, 6.169, -8.173], [0.011, 3.104, -8.161], [0.014, 9.247, -8.154], [0.004, 12.298, -8.143], [3.074, 4.622, -7.1], [-3.085, 7.715, -7.097], [3.073, 7.696, -7.093], [0.003, 7.69, -7.088], [0.005, 1.548, -7.084], [-3.082, 4.621, -7.085], [0.005, 4.626, -7.071], [0.001, 10.772, -7.055], [-1.543, 7.699, -5.998], [4.616, 7.698, -5.995], [1.54, 7.694, -5.992], [1.542, 1.547, -5.99], [-1.542, 4.62, -5.99], [1.545, 4.622, -5.988], [4.61, 4.618, -5.989], [-4.613, 4.618, -5.98], [-1.541, 3.079, -4.903], [-1.541, 6.161, -4.903], [-4.616, 6.162, -4.9], [1.54, 3.083, -4.899], [1.541, 6.159, -4.899], [1.54, 9.233, -4.899], [-1.542, 9.235, -4.902], [4.615, 6.16, -4.903], [0.0, 0.0, -3.81], [0.0, 3.079, -3.81], [-3.079, 3.079, -3.81], [-3.079, 6.157, -3.81], [3.079, 3.079, -3.81], [3.079, 6.157, -3.81], [0.0, 6.157, -3.81], [0.0, 9.236, -3.81], [0.0, 1.539, -2.721], [0.0, 4.618, -2.721], [-3.079, 4.618, -2.721], [-3.079, 7.696, -2.721], [3.079, 4.618, -2.721], [3.079, 7.696, -2.721], [0.0, 7.696, -2.721], [0.0, 10.775, -2.721], [1.539, 10.775, -1.633], [1.539, 1.539, -1.633], [4.618, 7.696, -1.633], [-1.539, 4.618, -1.633], [-1.539, 7.696, -1.633], [4.618, 4.618, -1.633], [1.539, 4.618, -1.633], [1.539, 7.696, -1.633], [-4.618, 6.157, -0.544], [1.539, 3.079, -0.544], [-1.539, 3.079, -0.544], [-1.539, 6.157, -0.544], [-1.539, 9.236, -0.544], [4.618, 6.157, -0.544], [1.539, 6.157, -0.544], [1.539, 9.236, -0.544], [-3.079, 3.079, 0.544], [-3.079, 6.157, 0.544], [0.0, 0.0, 0.544], [0.0, 3.079, 0.544], [0.0, 6.157, 0.544], [0.0, 9.236, 0.544], [3.079, 3.079, 0.544], [3.079, 6.157, 0.544], [-3.079, 4.618, 1.633], [-3.079, 7.696, 1.633], [0.0, 1.539, 1.633], [0.0, 4.618, 1.633], [0.0, 7.696, 1.633], [0.0, 10.775, 1.633], [3.079, 4.618, 1.633], [3.079, 7.696, 1.633], [4.618, 7.696, 2.721], [-1.539, 4.618, 2.721], [-4.618, 4.618, 2.721], [1.539, 1.539, 2.721], [1.539, 4.618, 2.721], [1.539, 7.696, 2.721], [-1.539, 7.696, 2.721], [4.618, 4.618, 2.721], [-1.539, 3.079, 3.81], [-1.539, 6.157, 3.81], [-4.618, 6.157, 3.81], [1.539, 3.079, 3.81], [1.539, 6.157, 3.81], [1.539, 9.236, 3.81], [-1.539, 9.236, 3.81], [4.618, 6.157, 3.81], [-0.001, -0.007, 4.892], [-0.001, 3.083, 4.898], [-3.078, 3.08, 4.905], [-3.074, 6.152, 4.899], [3.079, 3.078, 4.903], [3.076, 6.155, 4.9], [0.001, 6.151, 4.898], [0.001, 9.235, 4.899], [-0.007, 1.536, 5.965], [0.004, 7.689, 5.981], [-0.001, 10.774, 5.995], [-3.074, 7.688, 5.993], [3.068, 7.69, 5.997], [3.073, 4.62, 6.001], [-3.064, 4.621, 6.005], [0.001, 4.62, 6.008], [1.519, 1.531, 7.053], [4.625, 7.679, 7.063], [-1.518, 7.682, 7.073], [-4.609, 4.63, 7.082], [4.612, 4.62, 7.092], [1.522, 7.699, 7.092], [1.54, 4.621, 7.105], [-1.531, 4.611, 7.119], [1.53, 3.075, 8.154], [-1.523, 9.224, 8.155], [-4.64, 6.162, 8.158], [1.534, 9.259, 8.161], [-1.524, 3.05, 8.169], [4.621, 6.151, 8.173], [-1.522, 6.154, 8.211], [1.512, 6.151, 8.212], [-3.073, 8.866, 9.153], [3.077, 8.91, 9.214], [-3.101, 6.48, 9.223], [3.084, 6.495, 9.234], [0.005, 9.374, 9.246], [0.014, 2.934, 9.254], [-0.003, -0.002, 9.33], [-0.004, 6.167, 9.357], [-0.379, 4.434, 11.123], [0.493, 7.92, 11.138], [-0.372, 10.67, 11.153], [0.545, 1.652, 11.161], [-4.041, 5.515, 11.296], [4.299, 6.761, 11.423], [2.009, 5.566, 11.419], [3.202, 3.23, 11.438], [-2.968, 3.121, 11.49], [-1.841, 6.846, 11.593], [1.256, 9.842, 13.037], [-1.054, 2.536, 13.044], [-6.037, 6.162, 13.092], [-3.763, 7.471, 13.076], [2.448, 7.462, 13.092], [1.264, 3.685, 13.102], [0.118, 6.17, 13.108], [-1.079, 8.745, 13.124], [-2.262, 4.901, 13.114], [3.875, 4.952, 13.214], [1.951, 5.574, 14.863], [-0.501, 4.342, 14.899], [0.7, 1.871, 14.899], [4.404, 6.862, 14.853], [-0.494, 10.512, 14.911], [-2.998, 9.252, 14.856], [-1.768, 6.819, 14.807], [-4.186, 5.55, 14.824], [-2.983, 3.111, 14.815], [0.698, 8.038, 14.888], [0.086, 6.198, 16.636], [1.343, 3.729, 16.644], [-1.148, 2.506, 16.645], [-6.05, 6.188, 16.614], [3.794, 4.967, 16.607], [-1.147, 8.65, 16.628], [-3.592, 7.408, 16.62], [-2.371, 4.968, 16.624], [1.348, 9.892, 16.628], [2.564, 7.426, 16.629], [1.951, 5.58, 18.393], [-0.52, 4.35, 18.394], [0.716, 1.88, 18.379], [4.412, 6.8, 18.39], [-0.516, 10.503, 18.393], [-2.969, 9.274, 18.395], [-1.752, 6.812, 18.403], [-4.215, 5.577, 18.398], [-2.981, 3.112, 18.397], [0.715, 8.046, 18.391], [0.104, 6.209, 20.145], [1.325, 3.715, 20.138], [-1.136, 2.493, 20.159], [-6.058, 6.212, 20.157], [3.795, 4.968, 20.168], [-1.133, 8.657, 20.179], [-3.6, 7.429, 20.157], [-2.368, 4.95, 20.153], [1.332, 9.871, 20.162], [2.58, 7.426, 20.166], [1.96, 5.562, 21.887], [-0.509, 4.363, 21.885], [0.721, 1.882, 21.969], [4.44, 6.832, 21.958], [-0.526, 10.528, 21.872], [-3.029, 9.268, 21.934], [-1.744, 6.817, 21.923], [-4.206, 5.563, 21.898], [-2.988, 3.096, 21.978], [0.736, 8.021, 21.935]]}, "structure_relaxed_in_r2scan": {"lattice_angstrom": [[6.157, 6.157, 0.0], [-6.157, 6.157, 0.0], [-3.871, 0.238, 37.811]], "species": ["Cu", "Cu", "Cu", "Cu", "Cu", "Cu", "Cu", "Cu", "Cu", "Cu", "Cu", "Cu", "Au", "Cu", "Au", "Au", "Cu", "Cu", "Au", "Au", "Si", "Si", "Si", "Si", "Si", "Si", "Si", "Si", "C", "C", "C", "C", "C", "C", "C", "C", "Si", "Si", "Si", "Si", "Si", "Si", "Si", "Si", "C", "C", "C", "C", "C", "C", "C", "C", "Si", "Si", "Si", "Si", "Si", "Si", "Si", "Si", "C", "C", "C", "C", "C", "C", "C", "C", "Si", "Si", "Si", "Si", "Si", "Si", "Si", "Si", "C", "C", "C", "C", "C", "C", "C", "C", "Si", "Si", "Si", "Si", "Si", "Si", "Si", "Si", "C", "C", "C", "C", "C", "C", "C", "C", "Si", "Si", "Si", "Si", "Si", "Si", "Si", "Si", "C", "C", "C", "C", "C", "C", "C", "C", "Si", "Si", "Si", "Si", "Si", "Si", "Si", "Si", "C", "C", "C", "C", "C", "C", "C", "C", "Si", "Si", "Si", "Si", "Si", "Si", "Si", "Si", "C", "C", "C", "C", "C", "C", "C", "C", "Si", "Si", "Si", "Si", "Si", "Si", "Si", "Si", "C", "C", "C", "C", "C", "C", "C", "C", "Si", "Si", "Si", "Si", "Si", "Si", "Si", "Si", "Au", "Au", "Cu", "Cu", "Au", "Au", "Cu", "Au", "Cu", "Cu", "Cu", "Cu", "Cu", "Cu", "Cu", "Cu", "Cu", "Cu", "Cu", "Cu", "Cu", "Au", "Cu", "Au", "Cu", "Au", "Cu", "Au", "Cu", "Au", "Cu", "Cu", "Cu", "Cu", "Cu", "Cu", "Cu", "Cu", "Cu", "Cu", "Cu", "Au", "Cu", "Au", "Cu", "Au", "Cu", "Au", "Cu", "Au", "Cu", "Cu", "Cu", "Cu", "Cu", "Cu", "Cu", "Cu", "Cu", "Cu", "Cu", "Au", "Cu", "Au", "Cu", "Au", "Cu", "Au", "Cu", "Au"], "cartesian_positions_angstrom": [[2.741, 8.515, -14.29], [-3.351, 8.547, -14.184], [-1.082, 3.56, -14.198], [1.513, 4.754, -14.187], [3.996, 5.9, -14.186], [0.207, 0.837, -14.138], [0.219, 7.079, -14.172], [-4.625, 4.756, -14.151], [-1.0, 9.745, -14.105], [-2.153, 5.896, -14.104], [0.845, 2.79, -12.69], [-1.584, 7.816, -12.565], [4.439, 7.834, -12.52], [2.077, 6.638, -12.515], [0.973, 8.929, -12.486], [-3.998, 6.788, -12.372], [-0.1, 11.273, -12.186], [-2.968, 4.319, -12.222], [-0.24, 5.079, -12.198], [3.26, 4.293, -12.218], [1.542, 4.625, -10.445], [1.583, 10.773, -10.394], [-1.443, 10.79, -10.327], [-1.689, 4.626, -10.309], [1.178, 7.716, -10.313], [1.199, 1.507, -10.298], [-1.25, 7.689, -10.298], [-1.185, 1.545, -10.248], [1.542, 6.135, -9.303], [1.538, 3.102, -9.31], [1.539, 9.247, -9.253], [-1.514, 9.257, -9.252], [-1.566, 6.152, -9.234], [-4.626, 6.128, -9.231], [-1.532, 3.098, -9.237], [4.618, 6.149, -9.236], [3.08, 3.089, -8.21], [3.07, 6.163, -8.192], [-0.005, 6.136, -8.175], [3.074, 9.231, -8.176], [-3.096, 6.169, -8.162], [0.012, 3.103, -8.165], [0.011, 9.248, -8.148], [0.003, 12.291, -8.137], [3.072, 4.621, -7.098], [-3.085, 7.715, -7.092], [3.072, 7.694, -7.088], [0.005, 7.688, -7.088], [0.005, 1.546, -7.085], [-3.081, 4.617, -7.079], [0.009, 4.621, -7.066], [-0.0, 10.77, -7.047], [-1.542, 7.699, -5.998], [4.616, 7.698, -5.996], [1.539, 7.693, -5.99], [1.541, 1.548, -5.991], [-1.543, 4.618, -5.99], [1.547, 4.62, -5.988], [4.607, 4.617, -5.988], [-4.612, 4.618, -5.979], [-1.54, 3.078, -4.902], [-1.541, 6.159, -4.903], [-4.615, 6.162, -4.899], [1.54, 3.082, -4.898], [1.542, 6.157, -4.898], [1.54, 9.232, -4.898], [-1.542, 9.234, -4.901], [4.616, 6.159, -4.902], [0.0, 0.0, -3.81], [0.0, 3.079, -3.81], [-3.079, 3.079, -3.81], [-3.079, 6.157, -3.81], [3.079, 3.079, -3.81], [3.079, 6.157, -3.81], [0.0, 6.157, -3.81], [0.0, 9.236, -3.81], [0.0, 1.539, -2.721], [0.0, 4.618, -2.721], [-3.079, 4.618, -2.721], [-3.079, 7.696, -2.721], [3.079, 4.618, -2.721], [3.079, 7.696, -2.721], [0.0, 7.696, -2.721], [0.0, 10.775, -2.721], [1.539, 10.775, -1.633], [1.539, 1.539, -1.633], [4.618, 7.696, -1.633], [-1.539, 4.618, -1.633], [-1.539, 7.696, -1.633], [4.618, 4.618, -1.633], [1.539, 4.618, -1.633], [1.539, 7.696, -1.633], [-4.618, 6.157, -0.544], [1.539, 3.079, -0.544], [-1.539, 3.079, -0.544], [-1.539, 6.157, -0.544], [-1.539, 9.236, -0.544], [4.618, 6.157, -0.544], [1.539, 6.157, -0.544], [1.539, 9.236, -0.544], [-3.079, 3.079, 0.544], [-3.079, 6.157, 0.544], [0.0, 0.0, 0.544], [0.0, 3.079, 0.544], [0.0, 6.157, 0.544], [0.0, 9.236, 0.544], [3.079, 3.079, 0.544], [3.079, 6.157, 0.544], [-3.079, 4.618, 1.633], [-3.079, 7.696, 1.633], [0.0, 1.539, 1.633], [0.0, 4.618, 1.633], [0.0, 7.696, 1.633], [0.0, 10.775, 1.633], [3.079, 4.618, 1.633], [3.079, 7.696, 1.633], [4.618, 7.696, 2.721], [-1.539, 4.618, 2.721], [-4.618, 4.618, 2.721], [1.539, 1.539, 2.721], [1.539, 4.618, 2.721], [1.539, 7.696, 2.721], [-1.539, 7.696, 2.721], [4.618, 4.618, 2.721], [-1.539, 3.079, 3.81], [-1.539, 6.157, 3.81], [-4.618, 6.157, 3.81], [1.539, 3.079, 3.81], [1.539, 6.157, 3.81], [1.539, 9.236, 3.81], [-1.539, 9.236, 3.81], [4.618, 6.157, 3.81], [-0.001, -0.008, 4.892], [-0.001, 3.086, 4.9], [-3.078, 3.079, 4.909], [-3.074, 6.154, 4.902], [3.079, 3.078, 4.906], [3.075, 6.155, 4.902], [0.001, 6.148, 4.9], [0.0, 9.237, 4.9], [-0.004, 1.536, 5.96], [0.002, 7.685, 5.978], [-0.0, 10.774, 5.991], [-3.073, 7.688, 5.998], [3.068, 7.689, 6.0], [3.074, 4.62, 6.0], [-3.062, 4.622, 6.003], [0.002, 4.621, 6.009], [1.517, 1.533, 7.052], [4.629, 7.682, 7.058], [-1.515, 7.68, 7.078], [-4.606, 4.629, 7.076], [4.612, 4.618, 7.087], [1.517, 7.698, 7.089], [1.543, 4.622, 7.105], [-1.53, 4.611, 7.122], [1.53, 3.073, 8.15], [-1.522, 9.223, 8.148], [-4.645, 6.159, 8.147], [1.532, 9.258, 8.151], [-1.52, 3.047, 8.163], [4.628, 6.152, 8.163], [-1.518, 6.152, 8.226], [1.516, 6.149, 8.218], [-3.073, 8.879, 9.167], [3.071, 8.938, 9.219], [-3.111, 6.496, 9.217], [3.098, 6.514, 9.224], [0.003, 9.384, 9.224], [0.012, 2.98, 9.24], [-0.004, -0.053, 9.305], [0.007, 6.147, 9.362], [-0.341, 4.423, 11.138], [0.447, 7.929, 11.114], [-0.314, 10.662, 11.136], [0.477, 1.629, 11.094], [-4.011, 5.548, 11.299], [4.291, 6.718, 11.406], [1.996, 5.621, 11.43], [3.203, 3.265, 11.436], [-2.964, 3.127, 11.486], [-1.847, 6.852, 11.616], [1.26, 9.85, 13.022], [-1.036, 2.53, 13.032], [-6.036, 6.165, 13.072], [-3.796, 7.502, 13.068], [2.447, 7.473, 13.099], [1.275, 3.704, 13.12], [0.119, 6.178, 13.106], [-1.074, 8.775, 13.121], [-2.245, 4.89, 13.107], [3.869, 4.959, 13.222], [1.948, 5.586, 14.859], [-0.497, 4.346, 14.9], [0.698, 1.878, 14.897], [4.41, 6.868, 14.842], [-0.489, 10.52, 14.908], [-2.992, 9.254, 14.859], [-1.772, 6.826, 14.774], [-4.184, 5.555, 14.804], [-2.981, 3.117, 14.805], [0.692, 8.051, 14.882], [0.081, 6.208, 16.62], [1.338, 3.728, 16.641], [-1.157, 2.511, 16.635], [-6.047, 6.192, 16.596], [3.792, 4.974, 16.596], [-1.146, 8.657, 16.632], [-3.585, 7.405, 16.607], [-2.378, 4.979, 16.608], [1.354, 9.896, 16.619], [2.567, 7.434, 16.612], [1.948, 5.582, 18.373], [-0.533, 4.356, 18.372], [0.712, 1.881, 18.362], [4.417, 6.805, 18.37], [-0.521, 10.51, 18.377], [-2.978, 9.284, 18.38], [-1.747, 6.819, 18.39], [-4.218, 5.583, 18.379], [-2.989, 3.122, 18.376], [0.718, 8.043, 18.375], [0.107, 6.212, 20.112], [1.314, 3.715, 20.107], [-1.143, 2.499, 20.134], [-6.065, 6.226, 20.133], [3.791, 4.978, 20.15], [-1.144, 8.661, 20.151], [-3.604, 7.434, 20.137], [-2.381, 4.956, 20.13], [1.327, 9.873, 20.124], [2.586, 7.434, 20.144], [1.95, 5.564, 21.85], [-0.518, 4.374, 21.842], [0.71, 1.889, 21.941], [4.434, 6.845, 21.934], [-0.538, 10.539, 21.833], [-3.045, 9.28, 21.903], [-1.755, 6.822, 21.894], [-4.223, 5.562, 21.858], [-2.997, 3.099, 21.968], [0.732, 8.026, 21.895]]}}, {"contact_face": "(110)", "contact_strains_percent": [1.0, -4.8], "area_angstrom2": 56.9, "formula": "C60Au17Cu45Si66", "electron_barrier_eV": 0.62, "hole_barrier_eV": 1.61, "interface_energy_J_per_m2": 1.71, "rough_electron_barriers_at_the_semiconductors_upper_and_lower_faces_from_the_field_in_its_middle_eV": [0.48, 0.75], "k_mesh": [4, 4, 1], "largest_force_eV_per_angstrom": 0.04, "relaxation_settled": true, "thickest_mixed_layer_angstrom": 0.0, "contact_atoms": 62, "contact_atoms_over_3.6_angstrom_from_the_semiconductors": 45, "structure_from_the_learned_potential": {"lattice_angstrom": [[6.157, 0.0, 0.0], [0.0, 9.236, 0.0], [-1.885, 2.499, 38.657]], "species": ["Cu", "Au", "Cu", "Au", "Au", "Cu", "Cu", "Cu", "Cu", "Cu", "Cu", "Cu", "Au", "Cu", "Cu", "Au", "Au", "Cu", "Si", "Si", "Si", "Si", "Si", "Si", "C", "C", "C", "C", "C", "C", "Si", "Si", "Si", "Si", "Si", "Si", "C", "C", "C", "C", "C", "C", "Si", "Si", "Si", "Si", "Si", "Si", "C", "C", "C", "C", "C", "C", "Si", "Si", "Si", "Si", "Si", "Si", "C", "C", "C", "C", "C", "C", "Si", "Si", "Si", "Si", "Si", "Si", "C", "C", "C", "C", "C", "C", "Si", "Si", "Si", "Si", "Si", "Si", "C", "C", "C", "C", "C", "C", "Si", "Si", "Si", "Si", "Si", "Si", "C", "C", "C", "C", "C", "C", "Si", "Si", "Si", "Si", "Si", "Si", "C", "C", "C", "C", "C", "C", "Si", "Si", "Si", "Si", "Si", "Si", "C", "C", "C", "C", "C", "C", "Si", "Si", "Si", "Si", "Si", "Si", "C", "C", "C", "C", "C", "C", "Si", "Si", "Si", "Si", "Si", "Si", "Cu", "Au", "Au", "Cu", "Cu", "Cu", "Cu", "Cu", "Cu", "Au", "Au", "Au", "Cu", "Cu", "Cu", "Cu", "Cu", "Cu", "Cu", "Cu", "Cu", "Cu", "Cu", "Au", "Au", "Au", "Cu", "Cu", "Cu", "Cu", "Cu", "Cu", "Cu", "Cu", "Cu", "Au", "Au", "Au", "Cu", "Cu", "Cu", "Cu", "Cu", "Cu"], "cartesian_positions_angstrom": [[1.457, 8.188, -15.158], [1.453, 3.604, -15.11], [5.571, 2.043, -15.108], [3.511, 0.499, -15.109], [5.573, 6.631, -15.048], [3.504, 5.136, -15.031], [1.425, 1.257, -13.945], [3.653, 2.849, -13.855], [5.51, 8.973, -13.832], [3.454, 7.403, -13.77], [1.463, 5.856, -13.661], [5.576, 4.347, -13.632], [1.392, 8.23, -12.512], [1.56, 3.464, -12.493], [5.392, 6.88, -12.328], [3.497, 5.031, -12.214], [5.795, 1.789, -12.222], [3.108, 1.171, -12.166], [1.581, 1.552, -10.416], [1.269, 4.614, -10.389], [4.342, 7.656, -10.346], [4.938, 4.655, -10.32], [4.436, 1.535, -10.301], [1.915, 7.708, -10.279], [1.548, 6.153, -9.282], [1.526, 3.077, -9.278], [1.534, 0.021, -9.268], [4.619, 9.227, -9.266], [4.597, 3.093, -9.268], [4.638, 6.156, -9.212], [0.001, 9.232, -8.191], [3.059, 3.102, -8.185], [6.152, 3.069, -8.175], [3.087, 6.134, -8.172], [0.017, 6.179, -8.167], [3.075, 0.015, -8.162], [0.004, 4.618, -7.088], [6.152, 1.534, -7.088], [3.073, 7.695, -7.089], [3.076, 1.558, -7.086], [0.009, 7.709, -7.078], [3.069, 4.614, -7.071], [4.618, 7.699, -5.995], [1.536, 1.541, -5.993], [4.619, 4.618, -5.993], [4.616, 1.543, -5.992], [1.542, 7.7, -5.987], [1.535, 4.617, -5.985], [1.537, 3.077, -4.898], [1.538, 6.159, -4.898], [1.54, 0.003, -4.899], [4.619, 3.08, -4.901], [4.618, 6.159, -4.904], [4.616, 0.002, -4.903], [3.079, 0.0, -3.81], [3.079, 3.079, -3.81], [3.079, 6.157, -3.81], [6.157, 0.0, -3.81], [6.157, 3.079, -3.81], [6.157, 6.157, -3.81], [3.079, 1.539, -2.721], [3.079, 4.618, -2.721], [3.079, 7.696, -2.721], [6.157, 1.539, -2.721], [6.157, 4.618, -2.721], [6.157, 7.696, -2.721], [4.618, 7.696, -1.633], [4.618, 1.539, -1.633], [4.618, 4.618, -1.633], [1.539, 7.696, -1.633], [1.539, 1.539, -1.633], [1.539, 4.618, -1.633], [4.618, 0.0, -0.544], [4.618, 3.079, -0.544], [4.618, 6.157, -0.544], [1.539, 0.0, -0.544], [1.539, 3.079, -0.544], [1.539, 6.157, -0.544], [0.0, 6.157, 0.544], [0.0, 0.0, 0.544], [0.0, 3.079, 0.544], [3.079, 6.157, 0.544], [3.079, 0.0, 0.544], [3.079, 3.079, 0.544], [0.0, 7.696, 1.633], [0.0, 1.539, 1.633], [0.0, 4.618, 1.633], [3.079, 7.696, 1.633], [3.079, 1.539, 1.633], [3.079, 4.618, 1.633], [1.539, 4.618, 2.721], [1.539, 7.696, 2.721], [1.539, 1.539, 2.721], [4.618, 4.618, 2.721], [4.618, 7.696, 2.721], [4.618, 1.539, 2.721], [1.539, 6.157, 3.81], [1.539, 0.0, 3.81], [1.539, 3.079, 3.81], [4.618, 6.157, 3.81], [4.618, 0.0, 3.81], [4.618, 3.079, 3.81], [3.079, 3.078, 4.898], [3.079, 6.154, 4.896], [3.079, -0.002, 4.9], [6.157, 3.079, 4.899], [6.157, 6.153, 4.897], [6.157, -0.002, 4.9], [3.078, 7.689, 5.989], [0.001, 7.688, 5.988], [6.157, 1.541, 5.99], [3.08, 1.54, 5.99], [3.08, 4.618, 5.99], [6.157, 4.618, 5.993], [4.619, 7.683, 7.074], [1.54, 1.542, 7.075], [1.541, 4.621, 7.08], [1.539, 7.682, 7.077], [4.619, 1.542, 7.079], [4.617, 4.616, 7.083], [4.621, 9.225, 8.152], [1.539, 9.227, 8.15], [1.541, 3.086, 8.17], [4.615, 6.15, 8.183], [4.618, 3.082, 8.185], [1.539, 6.148, 8.194], [3.079, 9.22, 9.227], [0.004, 9.224, 9.233], [0.013, 3.087, 9.265], [3.069, 3.082, 9.27], [6.146, 6.146, 9.282], [3.086, 6.152, 9.288], [3.073, 1.514, 10.308], [0.023, 1.533, 10.312], [6.15, 7.697, 10.343], [3.075, 7.709, 10.356], [3.08, 4.614, 10.392], [6.151, 4.61, 10.398], [4.63, 1.55, 11.367], [1.548, 1.368, 11.406], [4.618, 7.837, 11.432], [1.527, 7.694, 11.463], [1.536, 4.718, 11.495], [4.614, 4.485, 11.524], [4.776, 0.163, 13.128], [1.766, 2.957, 13.156], [4.57, 6.273, 13.23], [1.404, 9.182, 13.249], [4.522, 2.829, 13.275], [1.458, 6.224, 13.304], [6.176, 4.345, 14.356], [3.033, 1.148, 14.695], [4.201, 8.241, 15.08], [5.683, 1.374, 15.255], [3.661, 4.506, 15.261], [1.7, 7.751, 15.359], [5.695, 6.327, 15.579], [1.601, 2.956, 15.665], [3.725, 2.269, 16.823], [5.684, 3.776, 16.775], [5.83, 8.446, 16.872], [1.619, 0.726, 16.774], [1.577, 5.312, 16.627], [3.596, 6.725, 16.883], [3.652, 4.537, 18.103], [5.734, 1.474, 18.09], [1.638, 7.603, 18.133], [1.614, 3.02, 18.208], [3.683, 9.145, 18.069], [5.74, 6.069, 18.176], [1.642, 0.666, 19.465], [3.689, 2.206, 19.482], [3.674, 6.864, 19.506], [5.726, 8.396, 19.484], [5.703, 3.768, 19.484], [1.626, 5.326, 19.501], [1.637, 2.988, 20.859], [3.685, 9.153, 20.849], [5.714, 6.1, 20.861], [5.75, 1.448, 20.822], [1.62, 7.629, 20.863], [3.666, 4.547, 20.839], [5.724, 8.395, 22.209], [1.65, 0.683, 22.204], [1.614, 5.318, 22.19], [3.655, 6.853, 22.229], [3.687, 2.215, 22.177], [5.74, 3.782, 22.133]]}, "structure_relaxed_in_r2scan": {"lattice_angstrom": [[6.157, 0.0, 0.0], [0.0, 9.236, 0.0], [-1.878, 2.518, 38.621]], "species": ["Cu", "Au", "Cu", "Au", "Au", "Cu", "Cu", "Cu", "Cu", "Cu", "Cu", "Cu", "Au", "Cu", "Cu", "Au", "Au", "Cu", "Si", "Si", "Si", "Si", "Si", "Si", "C", "C", "C", "C", "C", "C", "Si", "Si", "Si", "Si", "Si", "Si", "C", "C", "C", "C", "C", "C", "Si", "Si", "Si", "Si", "Si", "Si", "C", "C", "C", "C", "C", "C", "Si", "Si", "Si", "Si", "Si", "Si", "C", "C", "C", "C", "C", "C", "Si", "Si", "Si", "Si", "Si", "Si", "C", "C", "C", "C", "C", "C", "Si", "Si", "Si", "Si", "Si", "Si", "C", "C", "C", "C", "C", "C", "Si", "Si", "Si", "Si", "Si", "Si", "C", "C", "C", "C", "C", "C", "Si", "Si", "Si", "Si", "Si", "Si", "C", "C", "C", "C", "C", "C", "Si", "Si", "Si", "Si", "Si", "Si", "C", "C", "C", "C", "C", "C", "Si", "Si", "Si", "Si", "Si", "Si", "C", "C", "C", "C", "C", "C", "Si", "Si", "Si", "Si", "Si", "Si", "Cu", "Au", "Au", "Cu", "Cu", "Cu", "Cu", "Cu", "Cu", "Au", "Au", "Au", "Cu", "Cu", "Cu", "Cu", "Cu", "Cu", "Cu", "Cu", "Cu", "Cu", "Cu", "Au", "Au", "Au", "Cu", "Cu", "Cu", "Cu", "Cu", "Cu", "Cu", "Cu", "Cu", "Au", "Au", "Au", "Cu", "Cu", "Cu", "Cu", "Cu", "Cu"], "cartesian_positions_angstrom": [[1.45, 8.187, -15.142], [1.442, 3.598, -15.075], [5.56, 2.044, -15.069], [3.505, 0.485, -15.062], [5.574, 6.61, -15.019], [3.501, 5.128, -15.013], [1.431, 1.27, -13.906], [3.636, 2.837, -13.82], [5.52, 8.958, -13.821], [3.447, 7.38, -13.768], [1.457, 5.83, -13.622], [5.557, 4.347, -13.604], [1.402, 8.228, -12.507], [1.525, 3.472, -12.463], [5.375, 6.888, -12.3], [3.485, 5.014, -12.194], [5.773, 1.801, -12.232], [3.113, 1.157, -12.129], [1.582, 1.556, -10.405], [1.271, 4.611, -10.376], [4.349, 7.655, -10.331], [4.937, 4.653, -10.322], [4.464, 1.542, -10.291], [1.926, 7.706, -10.272], [1.551, 6.149, -9.288], [1.537, 3.074, -9.277], [1.526, 0.022, -9.279], [4.623, 9.23, -9.273], [4.601, 3.094, -9.27], [4.641, 6.152, -9.212], [0.002, 9.23, -8.195], [3.065, 3.104, -8.184], [6.157, 3.061, -8.178], [3.088, 6.126, -8.175], [0.02, 6.183, -8.171], [3.075, 0.016, -8.168], [0.007, 4.617, -7.093], [6.155, 1.53, -7.085], [3.073, 7.694, -7.094], [3.08, 1.555, -7.085], [0.01, 7.709, -7.077], [3.072, 4.613, -7.066], [4.618, 7.699, -5.999], [1.538, 1.541, -5.993], [4.623, 4.617, -5.995], [4.618, 1.542, -5.993], [1.543, 7.7, -5.99], [1.535, 4.616, -5.987], [1.537, 3.078, -4.898], [1.538, 6.158, -4.899], [1.542, 0.002, -4.899], [4.62, 3.08, -4.9], [4.618, 6.159, -4.904], [4.616, 0.0, -4.902], [3.079, 0.0, -3.81], [3.079, 3.079, -3.81], [3.079, 6.157, -3.81], [6.157, 0.0, -3.81], [6.157, 3.079, -3.81], [6.157, 6.157, -3.81], [3.079, 1.539, -2.721], [3.079, 4.618, -2.721], [3.079, 7.696, -2.721], [6.157, 1.539, -2.721], [6.157, 4.618, -2.721], [6.157, 7.696, -2.721], [4.618, 7.696, -1.633], [4.618, 1.539, -1.633], [4.618, 4.618, -1.633], [1.539, 7.696, -1.633], [1.539, 1.539, -1.633], [1.539, 4.618, -1.633], [4.618, 0.0, -0.544], [4.618, 3.079, -0.544], [4.618, 6.157, -0.544], [1.539, 0.0, -0.544], [1.539, 3.079, -0.544], [1.539, 6.157, -0.544], [0.0, 6.157, 0.544], [0.0, 0.0, 0.544], [0.0, 3.079, 0.544], [3.079, 6.157, 0.544], [3.079, 0.0, 0.544], [3.079, 3.079, 0.544], [0.0, 7.696, 1.633], [0.0, 1.539, 1.633], [0.0, 4.618, 1.633], [3.079, 7.696, 1.633], [3.079, 1.539, 1.633], [3.079, 4.618, 1.633], [1.539, 4.618, 2.721], [1.539, 7.696, 2.721], [1.539, 1.539, 2.721], [4.618, 4.618, 2.721], [4.618, 7.696, 2.721], [4.618, 1.539, 2.721], [1.539, 6.157, 3.81], [1.539, 0.0, 3.81], [1.539, 3.079, 3.81], [4.618, 6.157, 3.81], [4.618, 0.0, 3.81], [4.618, 3.079, 3.81], [3.079, 3.079, 4.899], [3.079, 6.154, 4.897], [3.079, -0.002, 4.901], [6.157, 3.079, 4.899], [6.157, 6.154, 4.897], [6.157, -0.002, 4.9], [3.078, 7.688, 5.99], [0.002, 7.688, 5.989], [6.157, 1.541, 5.99], [3.08, 1.54, 5.991], [3.079, 4.617, 5.992], [6.157, 4.618, 5.993], [4.62, 7.684, 7.074], [1.54, 1.542, 7.076], [1.54, 4.62, 7.083], [1.539, 7.683, 7.08], [4.619, 1.542, 7.081], [4.617, 4.615, 7.085], [4.622, 9.224, 8.152], [1.54, 9.229, 8.151], [1.541, 3.084, 8.169], [4.616, 6.15, 8.179], [4.619, 3.081, 8.184], [1.538, 6.148, 8.191], [3.081, 9.22, 9.226], [0.004, 9.222, 9.233], [0.013, 3.087, 9.267], [3.069, 3.083, 9.27], [6.145, 6.146, 9.281], [3.086, 6.15, 9.284], [3.084, 1.513, 10.307], [0.021, 1.528, 10.314], [6.153, 7.698, 10.343], [3.074, 7.707, 10.349], [3.076, 4.613, 10.391], [6.148, 4.61, 10.394], [4.632, 1.536, 11.375], [1.556, 1.389, 11.393], [4.616, 7.816, 11.424], [1.529, 7.708, 11.456], [1.531, 4.689, 11.491], [4.61, 4.52, 11.513], [4.705, 0.129, 13.125], [1.693, 2.944, 13.165], [4.58, 6.276, 13.239], [1.502, 9.195, 13.229], [4.55, 2.872, 13.251], [1.472, 6.218, 13.265], [6.188, 4.391, 14.417], [3.06, 1.214, 14.707], [4.182, 8.282, 15.136], [5.686, 1.384, 15.23], [3.666, 4.492, 15.253], [1.687, 7.75, 15.343], [5.664, 6.363, 15.606], [1.6, 2.975, 15.686], [3.725, 2.276, 16.855], [5.681, 3.782, 16.813], [5.84, 8.47, 16.899], [1.62, 0.734, 16.783], [1.574, 5.32, 16.652], [3.578, 6.713, 16.899], [3.652, 4.537, 18.129], [5.73, 1.475, 18.109], [1.634, 7.604, 18.155], [1.61, 3.024, 18.213], [3.68, 9.144, 18.072], [5.731, 6.075, 18.188], [1.638, 0.67, 19.455], [3.678, 2.203, 19.486], [3.669, 6.865, 19.505], [5.724, 8.393, 19.481], [5.702, 3.776, 19.486], [1.628, 5.325, 19.491], [1.635, 2.986, 20.878], [3.682, 9.154, 20.857], [5.714, 6.099, 20.87], [5.744, 1.447, 20.82], [1.619, 7.631, 20.872], [3.664, 4.549, 20.858], [5.728, 8.408, 22.212], [1.652, 0.687, 22.188], [1.602, 5.323, 22.179], [3.665, 6.856, 22.211], [3.69, 2.223, 22.18], [5.74, 3.78, 22.135]]}}], "notes_on_the_results": {"notes": ["the search could add or remove atoms at the chemical potentials given, as if from a reservoir, and the interface energy includes what that gained; had the two crystals been their only source, with pure elements left over, the same cells would give 2.04 J/m², or less if those elements reacted in turn"]}, "run_times": ["structure search with the learned potential PET-MAD, 2 runs (188 to 242 atoms): 1,218 to 1,619 s each on 16 vCPUs (AMD EPYC).", "r²SCAN relaxation in our DFT code, 2 runs (188 to 242 atoms): 257 to 324 s each on 16 vCPUs (Intel Xeon).", "r²SCAN single point in our DFT code (242 atoms): 1,521 s on 60 vCPUs (AMD EPYC).", "r²SCAN single point in our DFT code (188 atoms): 326 s on 16 vCPUs (Intel Xeon)."]}